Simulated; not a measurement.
{"material": "amorphous C₅₈H₄₂ at 2.461 g/cm³", "family": "covalent amorphous films", "design": {"base": "C", "second": "H", "second_percent": 42, "third": null, "third_percent": 0, "fourth": null, "fourth_percent": 0, "packing": 100}, "nominal_atomic_percent": {"C": 58.0, "H": 42.0}, "method": "One cell of this glass, which learned potentials quenched from the melt and DFT then relaxed. One cell's values scatter about the glass's. Springs hindered gas molecules from forming while it was hot, and where there is Si they also hinder any O from bonding to C or H. The density is an input. So fast a quench leaves far more dangling bonds than a real film has, and the composition may really crystallise or unmix. VASP then calculated the cells in r²SCAN+rVV10 at one k-point, without spin. A learned potential proposes how the ions follow a strain or a field, and directions in which it slides are pinned. That can leave one cell's modulus a fifth too high. The moduli are Voigt's averages, an upper bound. Neighbours are counted within 0.4 Å of the sum of their covalent radii but not across four-membered rings, and their means are over the atoms other than hydrogen. The mean bond length averages each kind of bond's median, and leaves out bonds to hydrogen. The formation energy is from the elements' crystals and molecules, with no correction. The electrons' responses are plain r²SCAN's. The spectrum is of independent electrons on a finer mesh, with the empty bands raised by HSE06's shift. The index is at 633 nm, from ε∞ in a finite field, with that spectrum's dispersion.", "check_against_measurements": {"summary": "Against measurements on deposited films, at their measured densities, this method's mean error, and its root-mean-square error in a change, were: Young's modulus 15% high and 31% (9 cases, and 4 with no value); index 31% high and 76% (10 cases, and 7 with no value); dielectric constant κ 4% low and 23% (13 cases, and 1 with no value). Over amorphous materials of all sorts, they were 1% high and 2% for 50 bond lengths, and 1% high and 13% for 53 coordination numbers. The index did no better than predicting no change. No formation energy or thermal conductivity was compared.", "properties": {"Young's modulus": {"bar": "missed, with an error in a change of 31%, against a bar of 22% and 143% for predicting no change", "least_change_taken_as_resolved": "37%"}, "dielectric constant κ": {"bar": "missed, with an error in a change of 23%, against a bar of 15% and 40% for predicting no change", "least_change_taken_as_resolved": "27%"}, "mean bond length": {"bar": "missed, with an error in a change of 2.7% among films, against a bar of 2% and 22% for predicting no change", "least_change_taken_as_resolved": "4%"}, "mean coordination number": {"bar": "missed, with an error in a change of 13% (15% among films), against a bar of 10% and 69% for predicting no change", "least_change_taken_as_resolved": "17%"}}, "failed": {"refractive index": "an error in a change of 76%, against a bar of 3.5% and 18% for predicting no change"}}, "atoms_in_the_cell": {"C": 83, "H": 60}, "density_g_per_cm3": 2.461, "youngs_modulus_gpa": 396.63, "mean_coordination": 3.711, "mean_bond_length_angstrom": 1.494, "formation_energy_ev_per_atom": 0.217, "pressure_gpa": 28.801, "bulk_modulus_gpa": 264.215, "shear_modulus_gpa": 158.677, "failures": [], "structure_from_the_learned_potential": {"cubic_cell_side_angstrom": 8.936, "positions_angstrom": {"C": [[2.487, 7.718, 1.034], [1.978, 2.899, 7.953], [7.507, 6.076, 0.602], [6.499, 2.326, 3.681], [4.572, 0.172, 6.114], [1.886, 2.169, 1.426], [0.079, 8.282, 1.898], [8.117, 8.566, 8.355], [3.867, 7.967, 6.727], [4.162, 0.882, 4.808], [5.629, 4.724, 6.275], [5.991, 0.336, 6.32], [3.333, 3.775, 3.548], [3.062, 5.699, 2.132], [1.017, 4.523, 5.902], [1.929, 1.638, 3.835], [8.656, 0.356, 5.993], [2.844, 7.235, 5.933], [5.402, 6.775, 4.781], [8.916, 7.009, 6.624], [3.902, 8.15, 0.994], [8.912, 6.44, 0.166], [0.497, 6.011, 2.509], [4.893, 7.031, 7.33], [3.487, 0.466, 7.225], [2.507, 2.084, 0.028], [2.459, 2.612, 6.573], [3.404, 1.119, 8.651], [4.223, 0.663, 0.874], [1.214, 3.973, 8.279], [2.435, 6.244, 0.935], [4.411, 4.123, 6.904], [6.661, 4.923, 3.983], [7.314, 3.261, 8.075], [2.384, 1.104, 6.363], [0.959, 5.762, 1.078], [1.71, 3.617, 1.83], [0.467, 1.687, 1.294], [2.645, 0.833, 4.889], [4.735, 7.515, 1.993], [1.975, 3.144, 4.116], [3.023, 6.959, 4.472], [6.63, 6.41, 4.045], [8.566, 8.313, 6.954], [4.574, 6.115, 8.468], [8.359, 1.76, 6.302], [6.33, 0.899, 3.318], [3.024, 4.232, 2.159], [0.162, 7.924, 0.418], [0.534, 5.396, 4.881], [0.082, 0.044, 4.682], [7.711, 1.011, 8.544], [3.15, 5.723, 8.681], [5.548, 4.303, 4.799], [0.194, 6.681, 5.263], [4.809, 0.614, 3.378], [2.556, 1.333, 2.483], [4.58, 2.237, 5.216], [6.918, 4.284, 6.974], [5.577, 0.784, 0.228], [0.799, 4.874, 7.283], [0.925, 4.312, 0.775], [6.768, 2.946, 0.559], [3.981, 2.814, 6.422], [4.225, 6.187, 4.078], [4.384, 6.224, 2.559], [5.489, 3.562, 0.883], [4.097, 4.742, 4.425], [0.975, 3.727, 3.148], [0.228, 7.349, 2.869], [1.744, 3.422, 5.551], [5.633, 6.285, 6.208], [0.391, 1.113, 3.726], [1.561, 8.239, 8.927], [0.181, 7.682, 4.274], [6.82, 1.418, 0.752], [0.627, 5.092, 3.501], [7.188, 0.728, 2.06], [5.604, 2.861, 4.675], [0.227, 6.079, 7.642], [4.041, 1.299, 2.264], [8.798, 0.754, 2.302], [7.801, 1.954, 7.622]], "H": [[6.222, 1.381, 6.361], [4.212, 7.863, 0.012], [6.806, 6.174, 8.73], [6.819, 0.242, 4.025], [7.514, 2.579, 3.945], [2.962, 7.807, 3.81], [4.669, 3.06, 0.389], [3.123, 4.652, 8.759], [4.445, 2.281, 2.183], [0.372, 1.284, 0.315], [3.709, 3.862, 1.438], [7.461, 3.38, 1.276], [8.764, 2.535, 1.267], [2.707, 6.252, 6.354], [5.491, 4.597, 0.621], [7.63, 4.051, 6.187], [5.041, 6.451, 0.435], [7.321, 5.204, 7.351], [6.546, 8.857, 5.499], [7.588, 4.532, 4.382], [4.668, 8.377, 3.049], [2.092, 7.899, 2.018], [3.52, 4.766, 5.326], [5.172, 5.265, 8.257], [7.424, 5.083, 1.005], [3.972, 2.935, 3.463], [5.293, 7.834, 4.77], [1.432, 0.741, 6.691], [8.796, 1.965, 4.087], [8.826, 4.06, 0.961], [5.781, 7.672, 1.822], [8.256, 3.745, 8.297], [7.652, 2.158, 5.585], [6.648, 4.605, 2.947], [2.157, 6.368, 4.266], [7.426, 6.793, 4.634], [7.209, 6.736, 1.403], [6.674, 6.553, 6.379], [5.311, 3.569, 1.943], [4.405, 2.184, 7.194], [0.038, 3.19, 3.099], [4.572, 3.929, 7.937], [5.669, 7.645, 7.747], [7.226, 7.951, 8.488], [2.293, 8.791, 4.694], [5.437, 1.276, 8.215], [5.183, 5.532, 2.315], [5.849, 8.703, 8.92], [1.895, 7.714, 6.081], [0.299, 2.388, 6.13], [3.584, 4.806, 6.865], [2.228, 0.327, 2.323], [2.396, 6.028, 2.897], [6.386, 8.811, 7.181], [6.73, 6.869, 3.077], [6.378, 2.882, 2.773], [1.615, 0.345, 8.74], [7.053, 8.621, 1.79], [1.787, 7.76, 7.988], [2.574, 5.964, 7.815]]}}, "structure_relaxed_by_dft": {"cubic_cell_side_angstrom": 8.936, "positions_angstrom": {"C": [[2.493, 7.71, 1.021], [1.978, 2.912, 7.955], [7.496, 6.087, 0.625], [6.469, 2.328, 3.64], [4.573, 0.168, 6.121], [1.882, 2.18, 1.434], [0.091, 8.288, 1.898], [8.112, 8.586, 8.366], [3.86, 7.958, 6.726], [4.165, 0.874, 4.815], [5.631, 4.731, 6.275], [6.019, 0.25, 6.261], [3.325, 3.763, 3.558], [3.075, 5.682, 2.121], [1.025, 4.539, 5.908], [1.916, 1.64, 3.84], [8.633, 0.38, 5.993], [2.844, 7.209, 5.936], [5.395, 6.759, 4.77], [8.884, 7.028, 6.631], [3.904, 8.143, 1.001], [8.896, 6.447, 0.176], [0.493, 6.016, 2.514], [4.901, 7.046, 7.335], [3.494, 0.463, 7.219], [2.516, 2.103, 0.039], [2.465, 2.613, 6.575], [3.398, 1.127, 8.659], [4.219, 0.661, 0.883], [1.22, 3.982, 8.287], [2.436, 6.233, 0.93], [4.419, 4.117, 6.912], [6.68, 4.905, 3.993], [7.305, 3.276, 8.088], [2.383, 1.107, 6.37], [0.95, 5.763, 1.08], [1.692, 3.62, 1.841], [0.474, 1.673, 1.275], [2.639, 0.838, 4.893], [4.744, 7.484, 1.96], [1.963, 3.146, 4.123], [3.025, 6.955, 4.47], [6.622, 6.392, 4.037], [8.552, 8.333, 6.959], [4.586, 6.109, 8.463], [8.355, 1.791, 6.305], [6.338, 0.887, 3.323], [3.02, 4.213, 2.164], [0.162, 7.933, 0.417], [0.523, 5.406, 4.895], [0.071, 0.06, 4.686], [7.705, 1.037, 8.546], [3.161, 5.703, 8.684], [5.561, 4.294, 4.813], [0.175, 6.693, 5.275], [4.812, 0.601, 3.382], [2.55, 1.342, 2.489], [4.594, 2.229, 5.219], [6.912, 4.326, 7.016], [5.569, 0.828, 0.23], [0.796, 4.899, 7.29], [0.909, 4.313, 0.777], [6.771, 2.974, 0.587], [3.99, 2.808, 6.419], [4.222, 6.168, 4.078], [4.403, 6.205, 2.557], [5.485, 3.597, 0.888], [4.102, 4.729, 4.427], [0.962, 3.733, 3.16], [0.248, 7.359, 2.873], [1.746, 3.43, 5.56], [5.632, 6.287, 6.204], [0.38, 1.127, 3.725], [1.568, 8.212, 8.903], [0.181, 7.697, 4.28], [6.815, 1.445, 0.765], [0.624, 5.106, 3.508], [7.192, 0.722, 2.055], [5.629, 2.853, 4.691], [0.207, 6.086, 7.652], [4.038, 1.301, 2.265], [8.787, 0.765, 2.302], [7.778, 1.971, 7.619]], "H": [[6.33, 1.235, 5.986], [4.237, 7.861, 0.024], [6.775, 6.28, 8.787], [6.82, 0.262, 4.066], [7.49, 2.628, 3.803], [3.02, 7.829, 3.835], [4.677, 3.067, 0.399], [3.166, 4.636, 8.788], [4.454, 2.281, 2.164], [0.438, 1.204, 0.322], [3.681, 3.807, 1.439], [7.458, 3.404, 1.32], [8.776, 2.516, 1.164], [2.704, 6.217, 6.341], [5.486, 4.624, 0.593], [7.671, 4.162, 6.252], [5.068, 6.42, 0.427], [7.247, 5.245, 7.458], [6.518, 8.479, 5.622], [7.605, 4.542, 4.428], [4.667, 8.416, 3.099], [2.085, 7.903, 1.997], [3.514, 4.736, 5.328], [5.168, 5.26, 8.214], [7.401, 5.057, 0.918], [3.964, 2.919, 3.507], [5.261, 7.816, 4.739], [1.436, 0.728, 6.702], [8.769, 1.972, 4.086], [8.809, 4.067, 0.959], [5.792, 7.676, 1.808], [8.254, 3.754, 8.304], [7.684, 2.241, 5.573], [6.706, 4.559, 2.963], [2.133, 6.411, 4.248], [7.428, 6.777, 4.615], [7.248, 6.683, 1.495], [6.676, 6.552, 6.364], [5.292, 3.64, 1.946], [4.419, 2.158, 7.169], [0.016, 3.203, 3.105], [4.587, 3.906, 7.944], [5.673, 7.674, 7.738], [7.214, 7.981, 8.503], [2.285, 8.791, 4.711], [5.424, 1.362, 8.234], [5.222, 5.528, 2.328], [5.84, 8.756, 8.89], [1.892, 7.69, 6.075], [0.321, 2.396, 6.184], [3.582, 4.787, 6.884], [2.233, 0.333, 2.316], [2.424, 6.014, 2.884], [6.375, 0.082, 7.236], [6.71, 6.86, 3.068], [6.233, 2.84, 2.728], [1.653, 0.304, 8.659], [7.054, 8.622, 1.749], [1.761, 7.674, 7.985], [2.596, 5.916, 7.804]]}}, "run_times": ["melt and quenches on learned NEPs in LAMMPS, and an anneal on PET-MAD-S 1.6, 6 runs (142 to 143 atoms): 6,024 to 6,306 s each on 4 vCPUs (Intel Xeon).", "r²SCAN+rVV10 relaxation in VASP, 6 runs (142 to 143 atoms): 471 to 1,743 s each on 16 vCPUs (AMD EPYC, Intel Xeon).", "a step, with no result, 4 runs: 52 to 268 s each on 16 vCPUs (Intel Xeon).", "r²SCAN+rVV10 elastic constants in VASP, 6 runs (142 to 143 atoms): 615 to 1,485 s each on 16 vCPUs (AMD EPYC, Intel Xeon).", "HSE06 levels in VASP, 4 runs (143 atoms): 356 to 544 s each on 16 vCPUs (AMD EPYC, Intel Xeon).", "r²SCAN optical spectrum in VASP, 4 runs (143 atoms): 432 to 1,218 s each on 16 vCPUs (AMD EPYC, Intel Xeon)."]}